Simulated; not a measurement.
{"subject": "Segregation of Ni to the coincidence interface of Ru(0001) with O-terminated α-quartz SiO2(0001)", "series": ["Guests at the coincidence interface of Ru(0001) with O-terminated α-quartz SiO2(0001), in which the guest changes", "Ni at the interfaces of Ru (hcp), in which the other material or the faces that meet changes"], "method": "Plane-wave PAW r²SCAN, at a cutoff of 540 eV, with no spin–orbit coupling, zero-point energy or entropy. The periodic cell has 159 sites and one guest for every 0.82 nm² of the interface, 9.8 Å from its images. Its size is fixed, and its second interface, whose atoms are held, is 14.3 Å away across the Ru. The learned potential PET-MAD proposed forms at the interface from 41 starts, and from more in a second search. r²SCAN relaxed 8 of those forms, mostly the likeliest to be lowest. The perfect crystal, in a cell of 96 sites, was searched likewise. The starts had the guest both on sites and in holes, and an atom that it replaces goes to the perfect crystal. A guest beside a vacancy wasn't tried, and a large one may lie lower there. Nor was it tried on the sites of the SiO2 or inside that, where it may lie lower. Relaxations ran to 0.015 eV/Å, looser than the program's default, on 6 k-points with a Gaussian smearing of 0.25 eV. Each energy is a single point on 31 k-points, at a smearing of 0.15 eV, with a search for lower electronic states, extrapolated to no smearing. In those the program solves a few k-points and interpolates to the rest, which isn't its default, and the search's trials take a coarser mesh. The other cells' meshes are about as dense. The other methods are such single points on r²SCAN's lowest structures, scaled to their own volume of Ru: PBEsol (510 eV, lengths × 0.9954) and RPBE (510 eV, lengths × 1.0116). Neighbours are an element's atoms up to 1.25 times as far as its nearest. A segregation energy is a form's energy less that of the guest's lowest form in the perfect crystal, so a negative one means that the interface binds it. Whether the guest would dissolve or precipitate isn't tested.", "known_errors": "In our tests on 6 cases at interfaces, twice the area moved the lowest segregation energy by 0.04 eV on average (8% of the mean size, and at most 0.11 eV), and the change in the work of separation by 0.07 eV on average (8% of the mean size, and at most 0.18 eV). Harder searches on other potentials found a form over 0.05 eV lower, in the bulk or at the interface, in none of 20 random cases, and on the faces in 4 of 20. None of those tests had a compound wire or SiO2. ", "lab_check": "Too few measurements could be compared to pass or fail our segregation energies at interfaces. Against the only one, a loosely measured enthalpy at Al's interface with Al₂O₃, r²SCAN bound the guest too weakly, by 57% of the measured size.", "clean_interface": {"method": "r²SCAN", "surface_cells_of_wire_and_partner": [13, 4], "angle_between_their_shortest_lattice_vectors_deg": 13.9, "wire_strain_percent": 0, "partner_principal_strains_percent": [-0.9, -0.9], "wire_thickness_A": 14.3, "partner_thickness_A": 11.2, "wire_atoms_in_a_full_layer": 13, "wire_atoms_added_at_the_interface": 0, "wires_outer_layers": [{"atoms": 13, "spacing_from_the_partners_first_layer_A": 1.63}], "pairs_across_the_interface": {"Ru-O": {"shortest_A": 1.97, "within_2.54_A": {"pairs_per_nm2": 19.4, "mean_A": 2.16}}, "Ru-Si": {"shortest_A": 2.73, "within_3.08_A": {"pairs_per_nm2": 4.9, "mean_A": 2.97}}}, "work_of_parting_one_layer_within_the_wire_J_m2": 5.56, "bonds_that_the_partners_bare_face_formed_A": {"O-O": [1.61, 1.61, 1.61, 1.61]}, "found_by": "learned potentials' searches over translations and the number of the wire's atoms, with the lowest forms relaxed in r²SCAN. The orientation and termination were chosen, and the interface was kept sharp."}, "doubts": ["Some of these results are doubtful; see the notes after them."], "in_the_perfect_crystal": [{"form": "in place of Ru", "r²SCAN": {"site_without_the_guest": {"neighbours": "12 Ru at a mean 2.67 Å", "Voronoi_volume_A3": 13.5}, "guest_to_neighbours_A": {"Ru": [2.63, 2.63, 2.63, 2.63, 2.63, 2.63, 2.69, 2.69, 2.69, 2.69, 2.69, 2.7]}, "guest_Voronoi_volume_A3": 13.3, "largest_move_of_the_host_A": 0.02, "guest_Bader_charge_e": 0.02, "guest_Hirshfeld_moment_muB": 0.0}, "PBEsol": {"guest_Hirshfeld_moment_muB": 0.0}, "RPBE": {"guest_Hirshfeld_moment_muB": 0.0}}], "at_the_interface": [{"form": "interstitial, 1.4 Å from the plane, towards the SiO2", "such_places_per_nm2": 1.21, "r²SCAN": {"nearest_site_of_the_clean_cell_A": 1.71, "guest_to_neighbours_A": {"O": [1.91, 1.97, 2.03, 2.04], "Ru": [2.44]}, "guest_Voronoi_volume_A3": 11.5, "largest_move_of_the_host_A": 0.53, "guest_Bader_charge_e": 0.97, "guest_Hirshfeld_moment_muB": 1.09, "segregation_energy_eV": -0.81}}, {"form": "in place of Ru, 0.8 Å from the plane", "such_places_per_nm2": 1.21, "r²SCAN": {"site_without_the_guest": {"neighbours": "2 O at a mean 2.10 Å, 9 Ru at a mean 2.71 Å and 1 Si at a mean 2.73 Å", "Voronoi_volume_A3": 12.5}, "guest_to_neighbours_A": {"O": [1.92], "Ru": [2.46, 2.52, 2.59, 2.62, 2.64, 2.65, 2.78, 2.9, 2.99]}, "guest_Voronoi_volume_A3": 12.9, "largest_move_of_the_host_A": 0.77, "guest_Bader_charge_e": 0.24, "guest_Hirshfeld_moment_muB": 0.0, "segregation_energy_eV": -0.69}}, {"form": "in place of Ru, 0.8 Å from the plane", "such_places_per_nm2": 1.21, "r²SCAN": {"site_without_the_guest": {"neighbours": "1 O at a mean 2.11 Å and 9 Ru at a mean 2.65 Å", "Voronoi_volume_A3": 14.0}, "guest_to_neighbours_A": {"O": [1.95], "Ru": [2.54, 2.54, 2.61, 2.63, 2.64, 2.7, 2.72, 2.76, 2.76]}, "guest_Voronoi_volume_A3": 13.7, "largest_move_of_the_host_A": 0.16, "guest_Bader_charge_e": 0.24, "guest_Hirshfeld_moment_muB": 0.0, "segregation_energy_eV": -0.63}}, {"form": "in place of Ru, 0.9 Å from the plane", "such_places_per_nm2": 1.21, "r²SCAN": {"site_without_the_guest": {"neighbours": "1 O at a mean 2.02 Å and 9 Ru at a mean 2.63 Å", "Voronoi_volume_A3": 12.7}, "guest_to_neighbours_A": {"O": [1.89], "Ru": [2.5, 2.56, 2.56, 2.58, 2.66, 2.68, 2.68, 2.7, 2.71]}, "guest_Voronoi_volume_A3": 12.3, "largest_move_of_the_host_A": 0.15, "guest_Bader_charge_e": 0.26, "guest_Hirshfeld_moment_muB": 0.0, "segregation_energy_eV": -0.56}}, {"form": "in place of Ru, 0.9 Å from the plane", "such_places_per_nm2": 1.21, "r²SCAN": {"site_without_the_guest": {"neighbours": "1 O at a mean 2.09 Å and 9 Ru at a mean 2.62 Å", "Voronoi_volume_A3": 13.1}, "guest_to_neighbours_A": {"O": [1.94], "Ru": [2.5, 2.53, 2.56, 2.63, 2.64, 2.66, 2.67, 2.69, 2.74]}, "guest_Voronoi_volume_A3": 12.7, "largest_move_of_the_host_A": 0.16, "guest_Bader_charge_e": 0.25, "guest_Hirshfeld_moment_muB": 0.0, "segregation_energy_eV": -0.56}}, {"form": "in place of Ru, 0.9 Å from the plane (the roomiest site)", "such_places_per_nm2": 1.21, "r²SCAN": {"site_without_the_guest": {"neighbours": "9 Ru at a mean 2.65 Å and 3 O at a mean 2.99 Å", "Voronoi_volume_A3": 15.0}, "guest_to_neighbours_A": {"Ru": [2.49, 2.53, 2.54, 2.64, 2.65, 2.67, 2.68, 2.7, 2.75], "O": [2.89, 3.11, 3.25, 3.47, 3.47]}, "guest_Voronoi_volume_A3": 15.0, "largest_move_of_the_host_A": 0.15, "guest_Bader_charge_e": 0.12, "guest_Hirshfeld_moment_muB": 0.23, "segregation_energy_eV": -0.51}}, {"form": "in place of Ru, 0.8 Å from the plane (the tightest site)", "such_places_per_nm2": 1.21, "r²SCAN": {"site_without_the_guest": {"neighbours": "1 O at a mean 1.97 Å and 9 Ru at a mean 2.64 Å", "Voronoi_volume_A3": 12.4}, "guest_to_neighbours_A": {"O": [1.85]}, "guest_Voronoi_volume_A3": 12.0, "largest_move_of_the_host_A": 0.23, "guest_Bader_charge_e": 0.31, "guest_Hirshfeld_moment_muB": 0.0, "segregation_energy_eV": -0.38}}], "lowest_form": {"segregation_energy_eV": {"r²SCAN": -0.81}, "agreement": "In r²SCAN the interface binds the guest."}, "cohesion": {"method": "The cell is parted between its two materials by 13 Å of vacuum, with a dipole correction, and relaxed. The change in the work of separation is the guest's energy on the faces less that in its lowest form at the interface (Rice and Wang's measure), so a positive one strengthens it and a negative one embrittles it. This is ideal brittle parting, with no plasticity, and it matters only as far as the guest gathers there. r²SCAN relaxed 3 of the potential's forms on the faces. The two materials stay joined at the cell's second interface.", "lab_check": "This sort missed its lab check, of the sign of a guest's effect on adhesion. With the guest in the lowest form that counted on either face, r²SCAN (in some cases r²SCAN+rVV10) had the right sign in 12 of 13 cases where it lowers a measured adhesion, and in 6 of 11 where it raises one (3 of 11 before we found values on oxides' faces unsound, and stopped counting them). With the guest kept on the wire's face those were 9 of 13 and 9 of 11. Most of the measurements are loose, and a bare face can be far more reactive than a real one.", "doubts": ["The bare oxygen-rich face is far more reactive than a real one, and the lowest way of pairing its oxygens wasn't searched for.", "Some of these results are doubtful; see the notes after them."], "with_the_guest_on_the_face_of_the_wire": {"form": "in place of Ru, in the outermost plane of the face of Ru", "r²SCAN": {"site_without_the_guest": {"neighbours": "9 Ru at a mean 2.66 Å"}, "guest_to_neighbours_A": {"Ru": [2.56, 2.56, 2.56, 2.68, 2.69, 2.69, 2.69, 2.69, 2.69]}, "largest_move_of_the_host_A": 0.04, "guest_Bader_charge_e": -0.03, "guest_Hirshfeld_moment_muB": 0.0, "change_in_work_function_eV": -0.03, "segregation_energy_eV": -0.5}, "PBEsol": {"guest_Hirshfeld_moment_muB": 0.0}, "RPBE": {"guest_Hirshfeld_moment_muB": 0.0}, "change_in_work_of_separation_eV_per_guest": {"r²SCAN": 0.31}, "at_this_coverage": {"r²SCAN": {"J_m2": 0.06, "percent_of_the_clean_work": 1.4}}, "agreement": "In r²SCAN it raises the work of this parting, which may not be the easiest."}, "with_the_guest_on_the_face_of_the_other_material": "No value is given. That parting may be the easier one.", "notes_on_the_results": {"doubts": ["So its faces are metastable, and the value of a guest that disturbs them is unsure by up to about 3.3 eV."]}}, "structure": {"about": "The lowest form at the interface, relaxed in r²SCAN, in Å, from the guest outwards. The interface is normal to z.", "cell": [[9.465, 2.342, 0.0], [-6.761, 7.026, 0.0], [0.334, -0.033, 25.426]], "atoms": "Ni 0.00 0.00 0.00; O -0.02 1.84 -0.52; O 1.95 0.19 -0.13; O -1.98 -0.41 -0.20; O -0.28 -1.75 1.02; Ru 0.19 -0.48 -2.39; Si -1.86 -1.87 0.50; Si 0.63 -1.75 2.38; Si 2.86 -0.95 0.55; Si -0.55 3.02 0.51; O -1.57 2.27 1.50; Ru -1.09 1.86 -2.37; O 2.16 -1.61 1.86; Ru 1.51 1.87 -2.29; O 0.19 -0.51 3.32; Ru -2.45 -0.46 -2.28; O 1.59 1.59 2.81; Ru 2.84 -0.38 -2.19; O 2.98 -2.02 -0.73; O -2.15 -3.03 -0.57; Ru -1.18 -2.85 -2.36; Ru 1.51 -2.92 -2.13; O 0.67 3.61 1.37; O -2.71 -2.23 1.82; Si 0.83 0.82 4.02; O -3.06 0.58 2.90; Si -2.95 2.09 2.33; Si 1.87 3.11 2.32; O 4.29 -0.35 0.99; O 0.39 -3.13 3.12; Ru -1.16 0.29 -4.37; O -4.53 0.66 -0.55; Ru 1.59 0.31 -4.34; Ru 0.25 -2.08 -4.34; Ru -3.85 1.76 -2.29; Ru 0.17 4.22 -2.34; O -4.18 2.44 1.36; O -0.30 1.74 4.71; Ru 0.22 2.65 -4.36; Ru -2.50 -2.03 -4.34; O 1.84 0.41 5.19; Ru 2.91 -2.04 -4.24; Si -3.78 -0.31 4.05; O -2.94 3.10 3.58; Si -5.30 1.68 0.46; Ru 4.37 -2.85 -2.14; Ru -2.51 2.67 -4.29; Ru -5.19 -0.43 -2.25; Si 5.27 -0.31 2.28; O 1.92 4.01 3.66; O -2.65 -0.84 5.08; Ru -3.85 0.28 -4.33; Ru 2.91 2.63 -4.31; Si -0.31 -3.97 4.31; O 4.86 0.80 3.38; Ru 4.25 0.28 -4.26; O 3.30 -1.69 4.76; O -1.61 -3.23 4.90; Ru 5.71 -0.44 -2.27; O 5.23 -1.78 2.93; Ru -1.14 -4.40 -4.36; O 5.65 -2.86 -0.47; O -6.23 0.83 1.48; Ru 0.21 -0.49 -6.47; Si 2.78 -0.68 5.89; Si -0.38 2.88 5.87; Si -1.96 -2.03 5.93; Si 4.49 -2.57 4.13; O -6.12 2.76 -0.44; O -0.56 -1.56 6.57; Ru -1.15 1.86 -6.47; O -4.88 0.57 4.82; O 0.84 -4.16 5.43; Ru 1.57 1.86 -6.45; Ru -2.50 -0.49 -6.47; Ru 2.92 -0.49 -6.44; Ru -1.13 -2.82 -6.46; Ru 1.58 -2.83 -6.45; Ru -6.56 1.91 -2.32; Ru -5.19 2.65 -4.31; O 1.09 3.28 6.41; Ru 5.59 -2.04 -4.32; O 2.00 -1.52 7.02; O 4.02 0.12 6.53; O -1.18 2.42 7.19; Ru 0.20 4.21 -6.46; Ru -3.84 1.86 -6.46; O -3.65 2.01 6.61; Si 0.55 -1.58 7.74; Si -5.10 1.62 6.03; O -2.95 -2.51 7.11; O 5.60 -2.88 5.25; Ru 4.25 -2.82 -6.45; Ru -5.20 -0.50 -6.45; Si -2.63 2.17 7.83; Ru 5.61 -0.48 -6.45; Si 2.02 3.12 7.74; Ru -1.14 0.29 -8.59; O 0.28 -0.30 8.67; Ru 1.57 0.29 -8.59; Ru 0.22 -2.05 -8.59; O 1.91 1.73 8.52; Ru 0.21 2.63 -8.59; Ru -2.49 -2.05 -8.59; O 0.51 -2.89 8.73; O -2.35 0.95 8.90; Si 5.05 0.15 7.76; Ru 2.91 -2.05 -8.59; Ru -2.50 2.63 -8.59; Ru -6.54 1.85 -6.45; O -5.94 1.01 7.23; Ru -3.85 0.29 -8.59; Ru 2.92 2.64 -8.59; Ru 4.26 0.29 -8.58; O -4.45 -0.80 8.57; Ru -1.14 -4.40 -8.58; O 1.68 4.29 8.83; O -3.20 3.32 8.86; O 4.71 -1.02 8.87; Ru -5.20 2.64 -8.60; Ru 5.61 -2.05 -8.59; Ru 0.54 -0.50 10.57; Ru -0.84 1.77 10.55; Ru 0.22 -0.50 -10.73; Ru -2.16 -0.51 10.56; Ru 1.92 1.77 10.50; Ru -0.76 -2.87 10.52; Ru -1.14 1.85 -10.74; Ru 1.82 -2.88 10.43; Ru 1.56 1.85 -10.72; Ru -2.50 -0.50 -10.71; Ru 3.32 -0.54 10.53; Ru 2.91 -0.50 -10.73; Ru -1.14 -2.83 -10.73; Ru 1.57 -2.84 -10.73; Ru -3.49 1.77 10.52; Ru 0.56 4.13 10.52; Ru 0.21 4.18 -10.73; Ru -3.86 1.85 -10.74; Ru -4.82 -0.57 10.50; Ru 4.62 -2.88 10.49; Ru 4.26 -2.84 -10.73; Ru -5.21 -0.49 -10.73; Ru 5.62 -0.49 -10.72; Ru 5.91 -0.59 10.58; Ru -6.31 1.81 10.52; Ru -0.80 0.24 12.59; Ru -6.55 1.84 -10.74; Ru 1.91 0.24 12.57; Ru 0.56 -2.11 12.56; Ru 0.55 2.58 12.55; Ru -2.15 -2.11 12.56; Ru -2.17 2.60 12.55; Ru -3.52 0.24 12.57; Ru 3.25 -2.11 12.55; Ru 3.26 2.58 12.55; Ru -0.82 -4.44 12.58; Ru 4.60 0.26 12.58; Ru -4.87 2.60 12.53; Ru 5.95 -2.10 12.59"}, "notes_on_the_results": {"doubts": ["In PBEsol and RPBE, at the interface, there's no value. Another form or spin state lies over 0.05 eV below r²SCAN's lowest there, in those methods."]}, "run_times": ["relaxations with the learned potential PET-MAD, which propose the guest's sites, 3 runs (96 to 159 atoms): 163 to 634 s each on 16 vCPUs (AMD EPYC).", "r²SCAN relaxation, 3 runs (96 to 159 atoms): 108 to 467 s each on 8 vCPUs (AMD EPYC, Intel Xeon).", "r²SCAN relaxation, in which at least one calculation stopped for want of memory: 1,071 s on 8 vCPUs (AMD EPYC).", "r²SCAN relaxation, 11 runs (97 to 159 atoms): 502 to 2,250 s each on 16 vCPUs (AMD EPYC, AMD EPYC 9755, Intel Xeon).", "r²SCAN single point, with a search for lower electronic states, in the DFT code, 2 runs (96 atoms): 428 to 1,217 s each on 16 vCPUs (AMD EPYC, Intel Xeon).", "PBEsol stresses of the perfect crystal, for its lattice, in the DFT code (2 atoms): 13 s on 16 vCPUs (AMD EPYC).", "PBEsol single point, with a search for lower electronic states, in the DFT code, 2 runs (96 atoms): 361 to 658 s each on 8 vCPUs (AMD EPYC, AMD EPYC 9755).", "RPBE stresses of the perfect crystal, for its lattice, in the DFT code (2 atoms): 13 s on 16 vCPUs (AMD EPYC).", "RPBE single point, with a search for lower electronic states, in the DFT code, 2 runs (96 atoms): 391 to 993 s each on 8 vCPUs (AMD EPYC, Intel Xeon).", "r²SCAN single point, with a search for lower electronic states, in the DFT code, 2 runs (159 atoms): 54 to 86 s each on one H200.", "r²SCAN relaxation, 6 runs (159 to 160 atoms): 19 to 98 s each on one H100.", "r²SCAN single point, with a search for lower electronic states, in the DFT code, 9 runs (159 to 160 atoms): 37 to 71 s each on one H100.", "PBEsol single point, with a search for lower electronic states, in the DFT code, 3 runs (159 to 160 atoms): 30 to 48 s each on one H100.", "PBEsol single point, with a search for lower electronic states, in the DFT code, 2 runs (159 atoms): 25 to 33 s each on one H200.", "RPBE single point, with a search for lower electronic states, in the DFT code, 4 runs (159 to 160 atoms): 30 to 55 s each on one H100.", "r²SCAN relaxation (159 atoms): 20 s on one H200.", "RPBE single point, with a search for lower electronic states, in the DFT code (159 atoms): 42 s on one H200."]}